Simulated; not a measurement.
{"formula": "YCoAl", "space_group": "Pnma", "property": "magnetic ground state among collinear orders", "method": {"name": "r²SCAN", "program": "dft", "known_error": "On metals of V to Ni other than oxides and halides in our tests, it told rightly whether a magnet has a net moment or is an antiferromagnet in 82 of 96, made strong magnets' net moments 14% too large on average, and gave moments to 13 of 22 that have no magnetic order. Its competing phases and elements may have used any of our builds. Put on one zero, their energies agreed within 0.13 meV per atom in nine of ten, but about one magnetic run in fifty ended in another state."}, "notes": ["The moments are spins alone, and a site's is that within a sphere whose radius is about 0.4 of its atom's shortest bond.", "r²SCAN puts the magnetic metals Cr, Fe and Co too low in energy beside many of their compounds, so one that has been made can seem unstable, most of all where that element is among its competing phases.", "Plain r²SCAN's moments in the antiferromagnetic metals that we tested were about right where the measured ones are large, but 1 to 2 μB too high where those are about 2 μB or less. Plain r²SCAN also gives moments, small or large, to many metals that have no magnetic order."], "caution": "Some of these results are doubtful; see the notes after them.", "structure": {"cell": {"a": 7.332, "b": 4.514, "c": 6.668}, "sites": [["Y", "4c", 0.0291, 0.25, 0.1882], ["Co", "4c", 0.3517, 0.25, 0.9345], ["Al", "4c", 0.1861, 0.25, 0.614]], "relaxed_in": "r²SCAN", "starting_structure": "a guess, made by putting other elements into another crystal's structure, and relaxing or resizing it with learned potentials"}, "values": {"magnetic_order": "antiferromagnetic", "kind_of_order_is_decided_in_this_method": true, "net_moment_μB_per_formula_unit": 0.0, "site_moments_μB": {"Co": [1.33, -1.33]}, "list_of_orders": [{"order": "the ground state's order (spins opposed in none of the Co–Co pairs at 3.20 Å, all at 4.31 Å and all at 5.58 Å)", "energy_meV_per_magnetic_atom": -80}, {"order": "spins opposed in half of the Co–Co pairs at 3.20 Å, half at 4.31 Å and none at 5.58 Å", "energy_meV_per_magnetic_atom": -72}, {"order": "spins opposed in half of the Co–Co pairs at 3.20 Å, half at 4.31 Å and all at 5.58 Å", "energy_meV_per_magnetic_atom": -61}, {"order": "spins opposed in half of the Co–Co pairs at 3.20 Å, half at 4.31 Å and half at 5.58 Å", "energy_meV_per_magnetic_atom": -54}, {"order": "spins opposed in all of the Co–Co pairs at 3.20 Å, none at 4.31 Å and all at 5.58 Å", "energy_meV_per_magnetic_atom": -18.9}, {"order": "parallel spins", "energy_meV_per_magnetic_atom": 0}]}, "ground_state": {"method": "r²SCAN", "program": "dft", "energy_above_hull_meV_per_atom": 5}, "notes_on_the_results": {"notes": ["By their coarse meshes of k-points, the list's energies can be several meV off.", "Spins are parallel out to 3.25 Å, and opposed in all of the Co–Co pairs at 4.29 Å and in all at 4.42 Å. The spins form (100) layers 1.5 to 2.2 Å apart, two up and two down.", "This is the lowest state found from 14 collinear starts. The list's distances and energies, per Co, are from rougher runs with fewer k-points, on the structure relaxed from parallel spins. With the two compared states relaxed and with the full k-points, this state lies 85 meV per Co below parallel spins. The list leaves out further states, from −52 up."]}}